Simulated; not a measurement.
{"step": "Si–H + H in a bond of the channel → bare Si + H₂, in a cell of charge +1", "site": "a dangling bond on Si, backed by three Si (a centre of the Pb family)", "place": "0.9 Å into the Si₀.₇₅Ge₀.₂₅ from interface 1, strained Si₀.₇₅Ge₀.₂₅(110) under SiO₂", "stack": "SiO₂ on strained Si₀.₇₅Ge₀.₂₅(110)", "series": ["H that takes the H off one passivated site (at H121, a dangling bond on Si, backed by three Si (a centre of the Pb family)) in a stack of SiO₂ on strained Si₀.₇₅Ge₀.₂₅(110), by that H", "the step X–H + H in a bond of the channel → bare X + H₂, in a cell of charge +1 (X is the site's own atom), at the dangling bonds in a stack of SiO₂ on strained Si₀.₇₅Ge₀.₂₅(110)"], "model": "The clean cell has 231 atoms and is 10.9 × 11.5 Å in the plane. It repeats 19 Å of Si₀.₇₅Ge₀.₂₅ and 12 Å of amorphous SiO₂, with no vacuum. In the plane the Si₀.₇₅Ge₀.₂₅ has r²SCAN's lattice constant of Si (a = 5.444 Å). The alloy has its share of Ge in each plane, at random, but its atoms that bond to the film's anions are all Si, and so are those that bear H. Its band edges are those of a 16-atom cell, which in r²SCAN lay within 0.06 eV (about 10% of the gap) of the mean of six random 64-atom ones. The film is one small, fully bonded network of about 2.3 g/cm³, which stands in for the glass. The channel's atoms with one, two and three bonds to O number 10, 1 and 0 at interface 1, and 10, 0 and 0 at interface 2. The cell has the bonds of a model of SiO₂ on Si(110). That is one of 48 networks that were annealed by switching bonds under a model of springs, with six H atoms on chosen sorts of site. The learned potential PET-MAD relaxed the lowest, and r²SCAN chose among eight for a low energy, a clean gap, a small field in the channel and a usual density. The cell was aged until 47 anneals and pushes with PET-MAD proposed nothing that r²SCAN put 0.01 eV lower. r²SCAN then relaxed its atoms and its period. A real interface has many local structures, and this is only one.", "method": "Plane-wave PAW DFT in our DFT code, with waves that fade out about a cutoff of 510 eV and end at 561, the one k-point (¼, ¼, ¼) and 0.01 eV of Gaussian smearing. A model of springs sketched routes for this step, with its possible partners and the sides from which they meet. A learned potential followed those, and proposed 4 routes. The meta-GGA r²SCAN took a single point at each one's top, and relaxed the ends of each, with all atoms free in a fixed lattice. It ran a climbing-image nudged elastic band of five inner images on 3 of them, and the one with about the lowest top is given, with a preference for the named bonds and for low ends. The screened hybrid HSE06 then relaxed that route's ends and band again. The values in the double range-separated hybrid HISS are single points on HSE06's structures. A charge's periodic images are removed by this study's own solution of Komsa and Pasquarello's model for layered dielectrics. A band edge is the bulk's in the same functional, lined up by the potential in its layer. Every functional's start, top and end were solved with a search for lower electronic states. This is one step at one site of one model, and another mechanism can be lower. The energies have no vibrations, tunnelling or temperature.", "known_errors": "Against 10 measured activation energies of H₂'s reaction with dangling bonds and of the H's loss, with zero-point terms, HSE06 was 0.35 eV off on average (16% of their size). That missed our marks, but beat predicting no change between like cases. The others' mean misses were: HISS 0.36 eV (17%), r²SCAN 0.39 eV (18%). At the Si and Ge of a channel, its barriers counted from H₂ in the gas were on average 0.33 eV too low (21%), and its energies to free an H atom 0.48 eV too high (18%). Some of the measured barriers count from H₂ dissolved in the oxide, which could move that first error by 0.1 eV (6%) either way. Those are all in Si, SiGe, SiC or SiO₂, and no other material's, passivant's or step's energy was checked. In 162 cases drawn at random, a wider search from another seed found a top over 0.1 eV lower in r²SCAN for 11, by up to 1.05 eV (65% of its barrier). In 124 cases, VASP's r²SCAN barrier on the same structures differed by 0.01 eV on average (0.9%). A site alone was relaxed once from the clean stack's structure, with no search for lower forms. ", "conventions": "The reaction energy is the end's less the start's. Each is this route's own local minimum, with the reactants or the products side by side, and their lowest form can lie well under it. Atoms keep their numbers in the clean stack, but for added ones and the site's own H, which follow those, and z runs across the layers. Each near atom is given in one periodic image, so a bond may cross the cell's edge. An IAO charge is an atom's charge in our DFT code's intrinsic atomic orbitals. This thin cell's gap is wider than the bulk's, so it can hold a carrier on atoms that it would leave in a thick layer.", "bonds_in_HSE06": {"broken": ["Si110–H232", "Si110–H233", "Si111–H233"], "formed": ["Si110–Si111", "H232–H233"]}, "barrier_eV": {"HSE06": 0.93, "HISS": 1.09, "r²SCAN": 0.93}, "reverse_barrier_eV": {"HSE06": 0.58, "HISS": 0.62, "r²SCAN": 0.6}, "reaction_energy_eV": {"HSE06": 0.35, "HISS": 0.46, "r²SCAN": 0.33}, "eV over the neutral dangling bond alone, H₂ in the gas and a hole at the valence edge of Si₀.₇₅Ge₀.₂₅": {"start": {"HSE06": -0.17, "HISS": -0.4, "r²SCAN": 0.06}, "top": {"HSE06": 0.76, "HISS": 0.69, "r²SCAN": 0.99}, "end": {"HSE06": 0.18, "HISS": 0.06, "r²SCAN": 0.39}}, "agreement_of_the_functionals": {"spread_of_the_barrier": "0.16 eV, or 17% of HSE06's barrier", "all_give_the_reaction_energy_one_sign": true}, "paths": {"HSE06": {"distance_along_it_angstrom": [0.0, 0.65, 1.27, 1.64, 2.07, 2.57, 2.85], "uncorrected_energy_eV": [0.0, 0.22, 0.93, 0.61, 0.42, 0.36, 0.35], "lengths_angstrom": {"Si110–Si111": [3.1, 2.75, 2.49, 2.38, 2.35, 2.34, 2.34], "Si110–H232": [1.49, 1.48, 1.59, 1.78, 1.98, 2.14, 2.19], "Si110–H233": [1.58, 1.61, 1.59, 1.72, 1.92, 2.1, 2.19], "Si111–H233": [1.63, 1.63, 2.03, 2.37, 2.73, 3.05, 3.21], "Si115–H233": [2.87, 2.71, 2.9, 3.07, 3.3, 3.64, 3.86], "H232–H233": [2.22, 1.84, 1.14, 0.83, 0.78, 0.77, 0.76]}}, "r²SCAN": {"distance_along_it_angstrom": [0.0, 0.68, 1.34, 1.89, 2.31, 2.73, 3.21], "uncorrected_energy_eV": [0.0, 0.21, 0.92, 0.53, 0.42, 0.36, 0.34], "lengths_angstrom": {"Si110–Si111": [3.11, 2.75, 2.47, 2.35, 2.33, 2.33, 2.32], "Si110–H232": [1.49, 1.49, 1.6, 1.93, 2.14, 2.36, 2.5], "Si110–H233": [1.58, 1.62, 1.59, 1.86, 2.06, 2.28, 2.59], "Si111–H233": [1.63, 1.65, 2.06, 2.58, 2.87, 3.14, 3.5], "Si115–H233": [2.87, 2.69, 2.91, 3.18, 3.42, 3.69, 4.04], "H232–H233": [2.23, 1.9, 1.13, 0.79, 0.77, 0.76, 0.75]}}}, "hydrogen's_vibrations_in_r²SCAN": {"moving_atoms_with_all_others_held": ["H232", "H233"], "harmonic_modes_per_cm": {"start": [435, 519, 607, 822, 2023, 2161], "top": ["1103i", 454, 580, 771, 1773, 1808], "end": [204, 237, 260, 323, 345, 4254]}, "zero_point_energy_to_add_eV": {"barrier": {"H": -0.073, "D": -0.052}, "reverse_barrier": {"H": -0.015, "D": -0.01}, "reaction_energy": {"H": -0.058, "D": -0.041}}}, "rates": {"about": "Estimates as (kT/h) exp(−barrier/kT), with any zero-point term above, and with no entropy or tunnelling. They are for atoms that already lie as at that end, so the supply of a reactant isn't in them. A barrier under 0.15 eV has none, nor has a path with no top between its ends, or an end that is held or that lies over a dip. The isotope ratio is from the harmonic partition functions of the modes above. An error of 0.1 eV is a factor of 18 at 125 °C, and of 6 at 400 °C.", "forward at 125 °C": {"log10_per_second": {"HSE06": 2.1, "HISS": 0.0, "r²SCAN": 2.1}, "spread_in_decades": 2.1, "rate_over_that_with_D_for_every_moving_H": 2.1}, "forward at 400 °C": {"log10_per_second": {"HSE06": 6.7, "HISS": 5.5, "r²SCAN": 6.7}, "spread_in_decades": 1.2, "rate_over_that_with_D_for_every_moving_H": 1.7}, "reverse at 125 °C": {"log10_per_second": {"HSE06": 5.8, "HISS": 5.3, "r²SCAN": 5.5}, "spread_in_decades": 0.5, "rate_over_that_with_D_for_every_moving_H": 2.3}, "reverse at 400 °C": {"log10_per_second": {"HSE06": 8.9, "HISS": 8.6, "r²SCAN": 8.8}, "spread_in_decades": 0.3, "rate_over_that_with_D_for_every_moving_H": 2.1}}, "electrons_in_HSE06": {"gap of Si₀.₇₅Ge₀.₂₅, eV": 0.9, "start": {"iao_charges": {"H232": -0.05, "H233": -0.14, "Si110": 0.28, "Si111": 0.77, "Si115": 0.52}, "localised orbitals over the valence edge of Si₀.₇₅Ge₀.₂₅": [{"eV": 1.02, "spin": "both", "filling": 0.0, "largest_shares": {"Si111": 0.1, "Si110": 0.09, "H233": 0.06, "Si115": 0.05}}]}, "top": {"iao_charges": {"H232": 0.03, "H233": 0.14, "Si110": 0.09, "Si111": 0.58, "Si115": 0.5}, "localised orbitals over the valence edge of Si₀.₇₅Ge₀.₂₅": [{"eV": 1.07, "spin": "both", "filling": 0.0, "largest_shares": {"H233": 0.09, "Si110": 0.07, "Si111": 0.05, "Si120": 0.05}}]}, "end": {"iao_charges": {"H232": 0.06, "H233": 0.07, "Si110": 0.16, "Si111": 0.56, "Si115": 0.52}, "localised orbitals over the valence edge of Si₀.₇₅Ge₀.₂₅": [{"eV": 0.57, "spin": "both", "filling": 0.0, "largest_shares": {"Si110": 0.33, "H232": 0.06, "H233": 0.05}}]}}, "ends_in_HSE06": {"start": [{"atom": "H232", "bonds_angstrom": {"Si110": 1.486}}, {"atom": "H233", "bonds_angstrom": {"Si110": 1.576, "Si111": 1.627}, "bond_angles_degrees": [150.2]}, {"atom": "Si110", "bonds_angstrom": {"H232": 1.486, "H233": 1.576, "Si120": 2.323, "Si99": 2.334}, "bond_angles_degrees": [92.7, 107.5, 108.1, 112.4, 115.3, 117.5]}, {"atom": "Si111", "bonds_angstrom": {"O170": 1.61, "H233": 1.627, "Si102": 2.322, "Si115": 2.322}, "bond_angles_degrees": [91.6, 97.1, 111.9, 113.1, 113.5, 124.2]}, {"atom": "Si115", "bonds_angstrom": {"O227": 1.646, "Si111": 2.322, "Si104": 2.382, "Si116": 2.39}, "bond_angles_degrees": [99.5, 104.3, 106.5, 107.8, 116.5, 119.9]}], "end": [{"atom": "H232", "bonds_angstrom": {"H233": 0.765}}, {"atom": "H233", "bonds_angstrom": {"H232": 0.765}}, {"atom": "Si110", "bonds_angstrom": {"Si120": 2.324, "Si111": 2.335, "Si99": 2.341}, "bond_angles_degrees": [115.6, 117.0, 118.7]}, {"atom": "Si111", "bonds_angstrom": {"O170": 1.631, "Si115": 2.332, "Si110": 2.335, "Si102": 2.361}, "bond_angles_degrees": [96.0, 108.4, 110.1, 111.8, 113.2, 117.1]}, {"atom": "Si115", "bonds_angstrom": {"O227": 1.652, "Si111": 2.332, "Si104": 2.381, "Si116": 2.404}, "bond_angles_degrees": [103.4, 105.9, 106.1, 107.0, 116.0, 117.6]}]}, "near_atoms_in_HSE06_angstrom": {"start": {"H233": [0.58, -0.07, -0.58], "H232": [-1.02, 1.22, 0.25], "Si110": [-0.14, 1.29, -0.94], "Si111": [1.61, -1.27, -0.96], "O227": [-0.86, -2.42, 0.65], "O170": [2.53, -1.17, 0.35], "Si115": [-0.06, -2.87, -0.72], "Si99": [-1.31, 0.97, -2.93], "O197": [-3.14, -1.15, 0.51], "Si154": [-2.23, -2.08, 1.48], "Si120": [1.47, 2.96, -0.89], "O223": [-0.94, 0.89, 3.47], "O222": [-2.06, -1.29, 2.85], "O179": [2.37, 2.86, 0.48], "Si102": [2.78, -0.89, -2.93], "Si155": [3.49, -1.96, 1.4], "Si104": [-1.32, -2.84, -2.74], "O186": [-2.97, 3.14, 0.38], "O182": [-1.51, 3.3, 2.57], "Si136": [-0.66, 2.47, 3.65], "Si157": [-2.1, 4.13, 1.34], "O226": [-0.9, 4.75, 0.46], "Si114": [0.0, 4.79, -0.91], "Si98": [2.73, 2.9, -2.87], "Si119": [-3.84, 2.99, -1.03], "Si116": [1.28, -4.84, -0.72], "O176": [2.07, -5.1, 0.71], "Si107": [4.07, -2.85, -2.82]}, "top, those over 0.1 Å from the start": {"H233": [0.0, 0.0, 0.0], "H232": [-0.69, 0.89, 0.16], "Si110": [0.19, 1.07, -1.16], "Si111": [1.47, -1.05, -0.93], "O170": [2.41, -1.02, 0.41], "Si155": [3.4, -1.89, 1.37]}, "end, those over 0.1 Å from the start": {"H233": [-0.66, 0.73, 0.71], "H232": [-1.19, 1.13, 0.34], "Si110": [0.33, 0.97, -1.23], "Si111": [1.47, -1.04, -0.91], "O170": [2.42, -1.03, 0.42], "Si155": [3.41, -1.9, 1.38]}}, "other_routes_in_r²SCAN": ["Its top lies 0.01 eV over the given one's.", "Its top lies 0.10 eV over the given one's."], "run_times": ["r²SCAN relaxation in our DFT code (231 atoms): 51 s on 16 vCPUs (AMD EPYC).", "r²SCAN single point with a search for lower states in our DFT code, 5 runs (230 to 232 atoms): 145 to 339 s each on 16 vCPUs (AMD EPYC, AMD EPYC 9755, Intel Xeon).", "sketches of the reaction's routes from a model of springs: 5 s on 2 vCPUs (AMD EPYC).", "searches for saddles and their ends with a learned potential, and not DFT (232 atoms): 61 s on one shared H100.", "r²SCAN single point in our DFT code, 4 runs (232 atoms): 54 to 120 s each on 16 vCPUs (Intel Xeon).", "r²SCAN relaxation of a reaction's end in our DFT code, 9 runs (230 to 232 atoms): 76 to 278 s each on 16 vCPUs (AMD EPYC, Intel Xeon).", "r²SCAN elastic band in our DFT code, 3 runs (232 atoms): 815 to 1,146 s each on 16 vCPUs (AMD EPYC, Intel Xeon, Intel Xeon 6975P-C).", "HSE06 relaxation in our DFT code (231 atoms): 279 s on 16 vCPUs (AMD EPYC).", "HSE06 single point with a search for lower states in our DFT code, 2 runs (230 to 231 atoms): 31 to 41 s each on one H200.", "HSE06 relaxation of a reaction's end in our DFT code, 2 runs (232 atoms): 385 to 816 s each on 16 vCPUs (AMD EPYC 9755, Intel Xeon).", "HSE06 elastic band in our DFT code (232 atoms): 3,307 s on 32 vCPUs (Intel Xeon).", "HSE06 single point with a search for lower states in our DFT code, 3 runs (232 atoms): 652 to 1,092 s each on 32 vCPUs (AMD EPYC, Intel Xeon).", "HSE06 relaxation of a reaction's end in our DFT code (230 atoms): 20 s on one H200.", "HISS single point with a search for lower states in our DFT code, 3 runs (232 atoms): 689 to 1,056 s each on 32 vCPUs (AMD EPYC, AMD EPYC 9755, Intel Xeon).", "HISS single point with a search for lower states in our DFT code, 2 runs (230 to 231 atoms): 47 to 48 s each on one H200.", "r²SCAN displacements of hydrogen in our DFT code, 3 runs (232 atoms): 348 to 861 s each on 16 vCPUs (AMD EPYC, Intel Xeon)."]}